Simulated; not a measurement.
{"formula": "Na8GeAs4", "space_group": "Fd-3m", "property": "point defect", "of": {"defect": "interstitial As"}, "method": {"name": "DD-RSH-CAM supercell at one k-point, with the atoms held where r²SCAN left them after a search in PBEsol, and corrected for its size", "program": "VASP 6.6.1, with our DFT code for the band gap and the permittivities, our DFT code for the step to the valence-band top, and pydefect 0.10.1 for the correction", "known_error": "This sort of defect wasn't checked systematically, but donors' levels deeper than 0.1 eV were 0.4 eV from measured ones on average, and anion vacancies' 0.2 eV. Any check of this hybrid's levels against measurement, here or in the notes, used r²SCAN's step from the supercell's highest filled level to the valence-band top. None was repeated with the hybrid's own step, which is used here. That step is calculated in our DFT code, and is taken to be the same in VASP."}, "notes": ["Charges from +1 to −3 were calculated, in a supercell of 52 atoms whose images lie 9.7 Å apart. There, at one mean-value k-point, away from Γ, VASP relaxed 19 defect structures with PBEsol, and then, with r²SCAN, the best at each charge that the defect held. A relaxation stops, often at its first step in the second functional, once it is predicted to gain under 4 meV more in the first or 8 meV in the second, and that gain is counted. One that runs out of steps may have up to 50 meV left. The size correction (after Kumagai and Oba) uses a static permittivity of 10.3, from our DFT code's perturbation theory with r²SCAN. That functional gives this crystal a direct gap of only 0.44 eV, so the permittivity is a rough one, from a coarse k-mesh that avoids the points of high symmetry.", "Each charge's spin was chosen at a k-point that splits degenerate levels, and in PBEsol unless another came close there, so a higher one may be the true one. Only its likeliest places were calculated, so a lower one may have been missed. Only the nearest neighbours are listed, so longer bonds may be left out."], "caution": "Some of these results are doubtful; see the notes after them.", "structure": {"origin_choice": 2, "cell": {"a": 13.732}, "sites": [["Na", "16c", 0, 0, 0], ["Na", "48f", 0.3986, 0.125, 0.125], ["Ge", "8a", 0.125, 0.125, 0.125], ["As", "32e", 0.2304, 0.2304, 0.2304]], "relaxed_in": "r²SCAN", "starting_structure": "a guess, made by putting other elements into another crystal's structure, and relaxing or resizing it with learned potentials"}, "values": {"host_band_gap_eV": 1.04, "stable_charges": null, "transition_levels": [{"charges": "+1/0", "above_valence_band_eV": 0.97, "below_conduction_band_eV": 0.08}, {"charges": "0/-1", "above_valence_band_eV": 1.03, "below_conduction_band_eV": 0.01}]}, "ground_state": {"method": "r²SCAN", "program": "our DFT code", "energy_above_hull_meV_per_atom": 0, "magnetic_order": "none"}, "notes_on_the_results": {"notes": ["Those differ slightly, which adds to the error of any difference between the runs, and can by itself fail a check.", "VASP then ran DD-RSH-CAM on three of the defect's structures and on the perfect cell, with the atoms held. Those are the states that were stable in r²SCAN or might become so, and the hybrid hasn't tested any other charge. The valence-band top is the perfect cell's highest level, moved by DD-RSH-CAM's own step from its k-point to the true top, and the gap of 1.0 eV is DD-RSH-CAM's by our DFT code. The step from the perfect cell's highest filled level to the valence-band top is 0.09 eV, by two DD-RSH-CAM runs in our DFT code on r²SCAN's structures: the perfect supercell at its one k-point, and the crystal's own cell on a k-mesh. Having only one k-point shifts that level, usually downwards through the exact exchange, and counting the step from it cancels that error. DD-RSH-CAM's share of exact exchange falls from 100% at short range to 14% at long range, which is the inverse of the crystal's electronic permittivity, and is half way between at 0.5 Å.", "The study in r²SCAN has these doubts. A separate search, for the crystal's doping limits, found this defect lower, with a formation energy at the valence-band top of −0.06 eV at a charge of +3 and 0.11 eV at +2. So which charges are stable isn't settled, nor is any level or energy that this undercuts. The hybrid ran only on its structures, so a level beside a charge of +3 and +2 isn't settled here either.", "As the Fermi level rises through the gap, the defect's charge seems to go from +1 to 0, then −1. (+1/0) lies 0.97 eV above the valence-band top and 0.08 eV below the conduction-band bottom. (0/−1) lies 1.03 eV above the valence-band top and 0.01 eV below the conduction-band bottom.", "Counting from the valence-band top, the study from r²SCAN's energies, in HSE06's gap of 0.7 eV, has (+1/0) at 0.57 eV. That puts (+1/0) 0.14 eV below HSE06's conduction-band bottom.", "At a charge of −1, it has 1 As at 2.54 Å and 3 Na at 2.75 to 2.86 Å. At a charge of 0, with one unpaired electron and 82% of the atoms' spin on two As, it has 1 As at 2.46 Å and 2 Na at 2.82 to 2.99 Å. At a charge of +1, it has 2 As at 2.47 to 2.71 Å and 3 Na at 2.69 to 2.99 Å, and one Na atom has moved 1.6 Å away from it.", "The charge 0 is stable by only 0.03 eV, which is within this method's error, so it may not be stable at all. The level (0/−1) lies so near the conduction-band bottom that the charge −1 may not be stable.", "The remaining notes are on the crystal's structure and ground state.", "In r²SCAN, a gap as narrow as this crystal's is often half the real one, or less."]}, "run_times": {"this_property": ["Our DFT code, r²SCAN DFPT permittivity and Born charges with their ground state (26 atoms, 4×4×4 k-mesh, 5×5×5 k-mesh for the density and further k-points of its own for the field's response): 2.0 min on 16 vCPUs (Intel Xeon).", "Our DFT code, RPA@r²SCAN dielectric matrix at one q-point with its ground state (26 atoms, 1 k-point, 2,701 empty bands, 100 eV screening cutoff): 2.5 min on 16 vCPUs (Intel Xeon).", "Our DFT code, DD-RSH-CAM single point (26 atoms, 3×3×3 k-mesh): 3.0 min on 16 vCPUs (Intel Xeon).", "Our DFT code, DD-RSH-CAM's screened stand-in single point with band energies (26 atoms, 3×3×3 k-mesh, bands at 1 k-point): 1.7 min on 32 vCPUs (Intel Xeon).", "Our DFT code, r²SCAN single point (26 atoms, 16 k-points): 12 s on 4 vCPUs (Intel Xeon).", "Our DFT code, HSE06 single point with band energies (26 atoms, 3×3×3 k-mesh, bands at 1 k-point): 44 s on 32 vCPUs (AMD EPYC).", "Our DFT code, r²SCAN single point with band energies (26 atoms, 3×3×3 k-mesh, bands at 4 k-points): 25 s on 4 vCPUs (Intel Xeon).", "Our DFT code, r²SCAN DFPT permittivity and Born charges with their ground state (26 atoms, 16 k-points): 5.1 min on 16 vCPUs (AMD EPYC).", "Our DFT code, r²SCAN DFPT Γ-point phonons with their ground state (26 atoms, 16 k-points): 27 min on 16 vCPUs (Intel Xeon).", "pydefect, finite-size charge corrections, 29 runs: 2 to 3 s each on 4 vCPUs (AMD EPYC), summing to 65 s.", "Our DFT code, DD-RSH-CAM single point of the perfect supercell for the step to the valence-band top (52 atoms, 1 k-point): 11 s on 16 vCPUs (Intel Xeon).", "Our DFT code, DD-RSH-CAM single point with band edges for the step to the valence-band top (26 atoms, 64 k-points): 51 s on 16 vCPUs (Intel Xeon).", "Its runs, timed or not, include those on the perfect crystal, and the semilocal search for the defect's structures."]}}